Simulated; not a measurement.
{"series": "Core levels after adsorption of RuO4 on bare silicides and aluminides", "what_changes": "the compound", "about": "These values are gathered from the members' own records, and the series may have further members that aren't given here. A pair of members is compared in the methods that have both. The methods disagree on it if two put it in opposite orders, each by more than any stated margin, and it's otherwise too close to tell if one is within that margin. Signs are counted likewise. A percentage is null where the mean size is within the margin. Agreement between methods doesn't show that they're right.", "quantities": [{"quantity": "Ru 3d5/2 binding energy from the Fermi level, in eV", "methods_and_checks": ["Plane-wave PAW DFT in VASP 6.6.1, as the difference of total energies with and without a core hole, corrected on a surface for the hole's periodic images. Each functional takes the same structure, which r²SCAN+rVV10 in our DFT code relaxed, mostly from a learned potential's proposal. Each element's binding energies are tied to one measured line, so the functionals' agreement on their size shows little, and it's their changes between members that test them. The runs have a frozen core, and on our test molecules r²SCAN's 2p shifts of Al, Si, P and S were on average 6 to 7% larger than all-electron PySCF's, by up to 0.6 eV, and some metals' were off by as large a share or more. A small shift whose initial- and final-state parts nearly cancel can be off by a larger one. A member with unlike atoms of an element gives the sort that its note names. Unless the quantity names an element, that atom can be of another element from one member to the next, as the one that binds comes first. Outside metals each face has its own zero, its vacuum level, so a change of binding energy between faces includes that of their potentials, and spectra wouldn't show it as it stands. Members can differ in their site and coverage, and their own records have the known errors."], "members": [{"member": "bare C54-TiSi₂(001)", "note": "3d5/2 of Ru in RuO4, bonded to 4 O, and to Si of the surface; its own record has a doubt; its sort is unchecked against measurements", "r²SCAN": 279.8, "RPBE": 279.8, "PBEsol": 279.79}, {"member": "bare CoSi₂(111), ending in a Si–Co–Si trilayer", "note": "3d5/2 of Ru in RuO4, bonded to 4 O, and to Co of the surface; its own record has a doubt; its sort is unchecked against measurements", "r²SCAN": 280.52, "RPBE": 280.16, "PBEsol": 280.11}, {"member": "bare NiSi(010), in the setting Pnma, whose b is the shortest axis", "note": "3d5/2 of Ru in RuO4, bonded to 4 O, and to Ni of the surface; its own record has a doubt; its sort is unchecked against measurements", "r²SCAN": 280.79, "RPBE": 280.7, "PBEsol": 280.68}, {"member": "bare RuAl(110)", "note": "3d5/2 of Ru in RuO4, bonded to 4 O, and to 2 Al and 2 Ru of the surface; its own record has a doubt; its sort is unchecked against measurements", "r²SCAN": 279.58, "RPBE": 279.56, "PBEsol": 279.55}], "agreement": {"margin": 0.1, "all methods": {"on_each_member's_sign": {"agree": 4, "disagree": 0}, "on_each_pair's_order": {"agree": 6, "disagree": 0}}, "RPBE against r²SCAN": {"on_each_member's_sign": {"agree": 4, "disagree": 0}, "on_each_pair's_order": {"agree": 6, "disagree": 0}, "mean_difference": -0.117, "mean_absolute_difference_as_percent_of_the_mean_size": 0.0, "mean_absolute_difference_in_changes_between_members_as_percent_of_their_mean_size": 26.4}, "PBEsol against r²SCAN": {"on_each_member's_sign": {"agree": 4, "disagree": 0}, "on_each_pair's_order": {"agree": 6, "disagree": 0}, "mean_difference": -0.14, "mean_absolute_difference_as_percent_of_the_mean_size": 0.0, "mean_absolute_difference_in_changes_between_members_as_percent_of_their_mean_size": 29.4}}}, {"quantity": "shift from free RuO4's Ru bonded to 4 O, in eV", "methods_and_checks": ["Plane-wave PAW DFT in VASP 6.6.1, as the difference of total energies with and without a core hole, corrected on a surface for the hole's periodic images. Each functional takes the same structure, which r²SCAN+rVV10 in our DFT code relaxed, mostly from a learned potential's proposal. Each element's binding energies are tied to one measured line, so the functionals' agreement on their size shows little, and it's their changes between members that test them. The runs have a frozen core, and on our test molecules r²SCAN's 2p shifts of Al, Si, P and S were on average 6 to 7% larger than all-electron PySCF's, by up to 0.6 eV, and some metals' were off by as large a share or more. A small shift whose initial- and final-state parts nearly cancel can be off by a larger one. A member with unlike atoms of an element gives the sort that its note names. Unless the quantity names an element, that atom can be of another element from one member to the next, as the one that binds comes first. Outside metals each face has its own zero, its vacuum level, so a change of binding energy between faces includes that of their potentials, and spectra wouldn't show it as it stands. Members can differ in their site and coverage, and their own records have the known errors."], "members": [{"member": "bare C54-TiSi₂(001)", "note": "3d5/2 of Ru in RuO4, bonded to 4 O, and to Si of the surface; counted from free RuO4's Ru bonded to 4 O; its own record has a doubt; its sort is unchecked against measurements", "r²SCAN": -12.09, "RPBE": -11.42, "PBEsol": -11.21}, {"member": "bare CoSi₂(111), ending in a Si–Co–Si trilayer", "note": "3d5/2 of Ru in RuO4, bonded to 4 O, and to Co of the surface; counted from free RuO4's Ru bonded to 4 O; its own record has a doubt; its sort is unchecked against measurements", "r²SCAN": -9.84, "RPBE": -9.66, "PBEsol": -9.54}, {"member": "bare NiSi(010), in the setting Pnma, whose b is the shortest axis", "note": "3d5/2 of Ru in RuO4, bonded to 4 O, and to Ni of the surface; counted from free RuO4's Ru bonded to 4 O; its own record has a doubt; its sort is unchecked against measurements", "r²SCAN": -10.14, "RPBE": -9.64, "PBEsol": -9.43}, {"member": "bare RuAl(110)", "note": "3d5/2 of Ru in RuO4, bonded to 4 O, and to 2 Al and 2 Ru of the surface; counted from free RuO4's Ru bonded to 4 O; its own record has a doubt; its sort is unchecked against measurements", "r²SCAN": -11.32, "RPBE": -10.74, "PBEsol": -10.5}], "agreement": {"margin": 0.1, "all methods": {"on_each_member's_sign": {"agree": 4, "disagree": 0}, "on_each_pair's_order": {"agree": 5, "disagree": 1}}, "RPBE against r²SCAN": {"on_each_member's_sign": {"agree": 4, "disagree": 0}, "on_each_pair's_order": {"agree": 5, "disagree": 0, "too_close_to_tell": 1}, "mean_difference": 0.482, "mean_absolute_difference_as_percent_of_the_mean_size": 4.4, "mean_absolute_difference_in_changes_between_members_as_percent_of_their_mean_size": 19.5}, "PBEsol against r²SCAN": {"on_each_member's_sign": {"agree": 4, "disagree": 0}, "on_each_pair's_order": {"agree": 5, "disagree": 1}, "mean_difference": 0.678, "mean_absolute_difference_as_percent_of_the_mean_size": 6.2, "mean_absolute_difference_in_changes_between_members_as_percent_of_their_mean_size": 23.3}}}, {"quantity": "O 1s binding energy from the Fermi level, in eV", "methods_and_checks": ["Plane-wave PAW DFT in VASP 6.6.1, as the difference of total energies with and without a core hole, corrected on a surface for the hole's periodic images. Each functional takes the same structure, which r²SCAN+rVV10 in our DFT code relaxed, mostly from a learned potential's proposal. Each element's binding energies are tied to one measured line, so the functionals' agreement on their size shows little, and it's their changes between members that test them. The runs have a frozen core, and on our test molecules r²SCAN's 2p shifts of Al, Si, P and S were on average 6 to 7% larger than all-electron PySCF's, by up to 0.6 eV, and some metals' were off by as large a share or more. A small shift whose initial- and final-state parts nearly cancel can be off by a larger one. A member with unlike atoms of an element gives the sort that its note names. Unless the quantity names an element, that atom can be of another element from one member to the next, as the one that binds comes first. Outside metals each face has its own zero, its vacuum level, so a change of binding energy between faces includes that of their potentials, and spectra wouldn't show it as it stands. Members can differ in their site and coverage, and their own records have the known errors."], "members": [{"member": "bare C54-TiSi₂(001)", "note": "1s of O in RuO4, bonded to Ru, and to Si and Ti of the surface; its own record has a doubt; its sort is unchecked against measurements", "r²SCAN": 530.28, "RPBE": 530.31, "PBEsol": 530.53}, {"member": "bare CoSi₂(111), ending in a Si–Co–Si trilayer", "note": "1s of O in RuO4, bonded to Ru, and to Si of the surface; its own record has a doubt; its sort is unchecked against measurements", "r²SCAN": 529.28, "RPBE": 529.25, "PBEsol": 529.43}, {"member": "bare NiSi(010), in the setting Pnma, whose b is the shortest axis", "note": "1s of O in RuO4, bonded to Ru, and to Si of the surface; its own record has a doubt; its sort is unchecked against measurements", "r²SCAN": 529.2, "RPBE": 529.36, "PBEsol": 529.56}, {"member": "bare RuAl(110)", "note": "1s of O in RuO4, bonded to Ru, and to Al and 2 Ru of the surface; its own record has a doubt; its sort is unchecked against measurements", "r²SCAN": 530.11, "RPBE": 530.22, "PBEsol": 530.46}], "agreement": {"margin": 0.1, "all methods": {"on_each_member's_sign": {"agree": 4, "disagree": 0}, "on_each_pair's_order": {"agree": 4, "disagree": 0, "too_close_to_tell": 2}}, "RPBE against r²SCAN": {"on_each_member's_sign": {"agree": 4, "disagree": 0}, "on_each_pair's_order": {"agree": 4, "disagree": 0, "too_close_to_tell": 2}, "mean_difference": 0.0675, "mean_absolute_difference_as_percent_of_the_mean_size": 0.0, "mean_absolute_difference_in_changes_between_members_as_percent_of_their_mean_size": 16.0}, "PBEsol against r²SCAN": {"on_each_member's_sign": {"agree": 4, "disagree": 0}, "on_each_pair's_order": {"agree": 4, "disagree": 0, "too_close_to_tell": 2}, "mean_difference": 0.277, "mean_absolute_difference_as_percent_of_the_mean_size": 0.1, "mean_absolute_difference_in_changes_between_members_as_percent_of_their_mean_size": 17.9}}}, {"quantity": "shift from free RuO4's O bonded to Ru, in eV", "methods_and_checks": ["Plane-wave PAW DFT in VASP 6.6.1, as the difference of total energies with and without a core hole, corrected on a surface for the hole's periodic images. Each functional takes the same structure, which r²SCAN+rVV10 in our DFT code relaxed, mostly from a learned potential's proposal. Each element's binding energies are tied to one measured line, so the functionals' agreement on their size shows little, and it's their changes between members that test them. The runs have a frozen core, and on our test molecules r²SCAN's 2p shifts of Al, Si, P and S were on average 6 to 7% larger than all-electron PySCF's, by up to 0.6 eV, and some metals' were off by as large a share or more. A small shift whose initial- and final-state parts nearly cancel can be off by a larger one. A member with unlike atoms of an element gives the sort that its note names. Unless the quantity names an element, that atom can be of another element from one member to the next, as the one that binds comes first. Outside metals each face has its own zero, its vacuum level, so a change of binding energy between faces includes that of their potentials, and spectra wouldn't show it as it stands. Members can differ in their site and coverage, and their own records have the known errors."], "members": [{"member": "bare C54-TiSi₂(001)", "note": "1s of O in RuO4, bonded to Ru, and to Si and Ti of the surface; counted from free RuO4's O bonded to Ru; its own record has a doubt; its sort is unchecked against measurements", "r²SCAN": -5.28, "RPBE": -5.18, "PBEsol": -5.04}, {"member": "bare CoSi₂(111), ending in a Si–Co–Si trilayer", "note": "1s of O in RuO4, bonded to Ru, and to Si of the surface; counted from free RuO4's O bonded to Ru; its own record has a doubt; its sort is unchecked against measurements", "r²SCAN": -4.75, "RPBE": -4.84, "PBEsol": -4.78}, {"member": "bare NiSi(010), in the setting Pnma, whose b is the shortest axis", "note": "1s of O in RuO4, bonded to Ru, and to Si of the surface; counted from free RuO4's O bonded to Ru; its own record has a doubt; its sort is unchecked against measurements", "r²SCAN": -5.4, "RPBE": -5.26, "PBEsol": -5.13}, {"member": "bare RuAl(110)", "note": "1s of O in RuO4, bonded to Ru, and to Al and 2 Ru of the surface; counted from free RuO4's O bonded to Ru; its own record has a doubt; its sort is unchecked against measurements", "r²SCAN": -4.47, "RPBE": -4.36, "PBEsol": -4.16}], "agreement": {"margin": 0.1, "all methods": {"on_each_member's_sign": {"agree": 4, "disagree": 0}, "on_each_pair's_order": {"agree": 5, "disagree": 0, "too_close_to_tell": 1}}, "RPBE against r²SCAN": {"on_each_member's_sign": {"agree": 4, "disagree": 0}, "on_each_pair's_order": {"agree": 5, "disagree": 0, "too_close_to_tell": 1}, "mean_difference": 0.065, "mean_absolute_difference_as_percent_of_the_mean_size": 2.2, "mean_absolute_difference_in_changes_between_members_as_percent_of_their_mean_size": 21.1}, "PBEsol against r²SCAN": {"on_each_member's_sign": {"agree": 4, "disagree": 0}, "on_each_pair's_order": {"agree": 5, "disagree": 0, "too_close_to_tell": 1}, "mean_difference": 0.198, "mean_absolute_difference_as_percent_of_the_mean_size": 4.3, "mean_absolute_difference_in_changes_between_members_as_percent_of_their_mean_size": 31.6}}}, {"quantity": "shift from the substrate's own line, of a surface atom that the species has changed, in eV", "methods_and_checks": ["Plane-wave PAW DFT in VASP 6.6.1, as the difference of total energies with and without a core hole, corrected on a surface for the hole's periodic images. Each functional takes the same structure, which r²SCAN+rVV10 in our DFT code relaxed, mostly from a learned potential's proposal. Each element's binding energies are tied to one measured line, so the functionals' agreement on their size shows little, and it's their changes between members that test them. The runs have a frozen core, and on our test molecules r²SCAN's 2p shifts of Al, Si, P and S were on average 6 to 7% larger than all-electron PySCF's, by up to 0.6 eV, and some metals' were off by as large a share or more. A small shift whose initial- and final-state parts nearly cancel can be off by a larger one. A member with unlike atoms of an element gives the sort that its note names. Unless the quantity names an element, that atom can be of another element from one member to the next, as the one that binds comes first. Outside metals each face has its own zero, its vacuum level, so a change of binding energy between faces includes that of their potentials, and spectra wouldn't show it as it stands. Members can differ in their site and coverage, and their own records have the known errors."], "members": [{"member": "bare C54-TiSi₂(001)", "note": "2p3/2 of surface Ti bonded to 7 Si, and to O of the species; its own record has a doubt; its sort is unchecked against measurements", "r²SCAN": 0.81, "RPBE": 0.75, "PBEsol": 0.75}, {"member": "bare CoSi₂(111), ending in a Si–Co–Si trilayer", "note": "2p3/2 of surface Co bonded to 7 Si, and to Ru of the species; its own record has a doubt; its sort is unchecked against measurements", "r²SCAN": -0.06, "RPBE": -0.07, "PBEsol": -0.05}, {"member": "bare NiSi(010), in the setting Pnma, whose b is the shortest axis", "note": "2p3/2 of surface Ni bonded to 4 Si, and to O of the species; its own record has a doubt; its sort is unchecked against measurements", "r²SCAN": -0.52, "RPBE": -0.42, "PBEsol": -0.4}, {"member": "bare RuAl(110)", "note": "3d5/2 of surface Ru bonded to 6 Al and 4 Ru, and to O of the species; its own record has a doubt; its sort is unchecked against measurements", "r²SCAN": 0.28, "RPBE": 0.25, "PBEsol": 0.26}], "agreement": {"margin": 0.1, "all methods": {"on_each_member's_sign": {"agree": 3, "disagree": 0, "too_close_to_tell": 1}, "on_each_pair's_order": {"agree": 6, "disagree": 0}}, "RPBE against r²SCAN": {"on_each_member's_sign": {"agree": 3, "disagree": 0, "too_close_to_tell": 1}, "on_each_pair's_order": {"agree": 6, "disagree": 0}, "mean_difference": 0.0, "mean_absolute_difference_as_percent_of_the_mean_size": 12.0, "mean_absolute_difference_in_changes_between_members_as_percent_of_their_mean_size": 11.5}, "PBEsol against r²SCAN": {"on_each_member's_sign": {"agree": 3, "disagree": 0, "too_close_to_tell": 1}, "on_each_pair's_order": {"agree": 6, "disagree": 0}, "mean_difference": 0.0125, "mean_absolute_difference_as_percent_of_the_mean_size": 12.6, "mean_absolute_difference_in_changes_between_members_as_percent_of_their_mean_size": 13.2}}}]}